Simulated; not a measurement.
{"material": "amorphous Ta₇₈Si₂₂ oxide", "nominal_atomic_percent": {"O": 70.5, "Si": 6.49, "Ta": 23.01}, "how_its_cells_were_made": "The learned potential PET-MAD-S 1.6 cooled 6 melts of about 100 atoms (starting temperature 4100 to 4500 K) at 90 to 98 K/ps, with its pressure corrected to DFT's, to 45% of their starting temperature, and then to 300 K in a few ps. VASP, in r²SCAN+rVV10 without spin, then relaxed each glass's atoms and volume at 0 K. Springs kept the hot anions from pairing. So fast a quench leaves more disorder than a real glass has, and the composition may really crystallise or unmix.", "cell": "Number 2 of 6. One cell's values scatter about the glass's.", "atoms_in_the_cell": {"O": 69, "Si": 7, "Ta": 22}, "structure": {"method": "A learned potential's quench, last relaxed in r²SCAN+rVV10 by our DFT code.", "cubic_cell_side_angstrom": 11.114, "positions_angstrom": {"O": [[9.16, 0.76, 5.65], [0.93, 1.71, 7.78], [8.36, 8.69, 2.4], [9.47, 8.9, 8.71], [3.18, 8.79, 9.25], [7.51, 9.91, 11.08], [9.47, 2.06, 7.74], [5.45, 9.48, 6.22], [7.44, 4.28, 8.18], [5.7, 7.72, 2.93], [1.88, 4.13, 9.39], [1.44, 5.31, 5.29], [10.7, 3.39, 6.08], [2.07, 8.47, 4.02], [7.41, 7.01, 8.56], [7.88, 5.83, 2.85], [3.6, 4.13, 1.0], [10.04, 5.53, 0.51], [0.84, 10.09, 9.37], [7.07, 10.74, 4.42], [5.43, 1.65, 4.05], [3.32, 6.01, 2.81], [4.45, 2.61, 8.89], [7.39, 4.31, 0.52], [9.23, 5.37, 6.34], [0.68, 10.89, 5.96], [5.73, 4.19, 2.47], [11.04, 8.49, 2.54], [1.5, 4.18, 2.78], [2.84, 8.97, 6.7], [0.36, 3.4, 0.15], [4.92, 4.94, 7.16], [0.98, 8.48, 0.31], [10.23, 4.52, 9.02], [1.67, 5.77, 0.66], [4.7, 10.95, 10.24], [6.78, 7.5, 0.13], [3.97, 6.78, 5.24], [1.29, 1.68, 1.79], [2.33, 10.55, 0.7], [10.18, 0.64, 2.67], [0.43, 6.78, 9.37], [5.67, 10.25, 1.61], [7.87, 0.99, 1.25], [3.2, 0.49, 8.38], [4.05, 4.15, 4.8], [3.34, 0.44, 5.49], [1.86, 1.46, 10.28], [5.35, 5.06, 10.07], [8.18, 9.41, 6.32], [5.46, 2.11, 0.56], [6.79, 1.06, 9.59], [4.19, 9.71, 4.1], [10.39, 1.1, 0.18], [1.47, 10.76, 3.35], [9.38, 2.95, 1.91], [9.45, 7.32, 4.37], [2.67, 3.53, 6.93], [7.17, 4.17, 4.95], [6.79, 9.5, 8.65], [9.67, 9.85, 4.27], [2.69, 6.52, 7.63], [5.65, 0.83, 6.77], [0.56, 1.99, 4.37], [7.01, 6.9, 5.79], [9.49, 8.13, 11.03], [3.27, 8.3, 1.78], [9.98, 4.76, 3.69], [5.03, 7.47, 7.91]], "Si": [[2.52, 5.03, 1.82], [8.49, 10.49, 5.15], [9.69, 8.55, 3.35], [0.74, 1.87, 0.27], [9.4, 1.39, 1.45], [0.6, 0.99, 3.06], [3.44, 7.96, 7.86]], "Ta": [[9.26, 3.93, 7.63], [0.52, 5.09, 10.4], [7.96, 8.48, 9.84], [10.79, 1.45, 6.39], [3.18, 5.29, 6.23], [5.19, 0.92, 8.59], [2.46, 2.56, 8.51], [2.58, 10.51, 9.93], [6.06, 5.57, 8.45], [5.62, 3.49, 4.17], [5.23, 11.06, 5.03], [5.46, 3.93, 0.58], [8.27, 5.91, 4.82], [0.43, 4.07, 4.34], [2.24, 10.07, 5.26], [6.7, 8.63, 1.62], [6.72, 8.46, 7.03], [1.66, 9.18, 1.92], [3.87, 7.68, 3.58], [6.35, 0.35, 0.26], [10.97, 8.46, 9.89], [8.84, 4.74, 1.65]]}}, "density": {"method": "The volume that VASP's r²SCAN+rVV10 gave after the learned potential's quench.", "known_error": "It was 4% from the measured density (root mean square) in 45 oxide glasses and dense films.", "g_per_cm3": 6.39}, "thermal_conductivity": {"method": "Calculated by the harmonic theory of Allen and Feldman, in r²SCAN+rVV10 without spin, by our plane-wave PAW DFT code. That relaxed the cell's atoms again at its volume, to 0.003 eV/Å, and found its force constants by perturbation theory, at 500 eV and Γ. They were interpolated to 4×4×4 wavevectors, with the long-ranged forces of the Born charges. A mode's diffusivity sums its couplings to the others by the heat flux, and we gave that sum's delta function a Gaussian's standard deviation of 1.2 meV, which is four spacings of the lower half of the modes. The modes have Bose–Einstein statistics, and the structure is frozen at every temperature. Anharmonicity, the long free paths of sound waves, any electrons' heat and a film's interfaces are left out.", "known_error": "It usually reads low, and it failed its check on films. For about 55 bulk oxide glasses at room temperature, it gave a median 0.8 of the measured value, and 0.65 to 1.1 for eight in ten. About a quarter of those were measured as diffusivities, which we multiplied by our own heat capacities. For 19 oxide and nitride films the median was 0.8 too, but that range was 0.5 to 1.6, and it predicted the changes between one laboratory's films no better than assuming none. In–Zn and In–Ga–Zn oxides read 0.45 to 0.75, and no oxide of Hf or Zr could be checked. Other temperatures are nearly unchecked, and the cold values can be much lower still, as Si₃N₄'s was at 100 K.", "at_300_k_w_per_m_k": 0.601, "along_x_y_and_z_at_300_k_w_per_m_k": [0.569, 0.602, 0.633], "by_temperature_w_per_m_k": {"100 K": 0.312, "150 K": 0.418, "200 K": 0.496, "250 K": 0.555, "300 K": 0.601, "400 K": 0.665, "500 K": 0.704, "600 K": 0.729}}, "dielectric_response": {"method": "Perturbation theory in r²SCAN+rVV10 by our DFT code, on a shifted 2×2×2 mesh, with the ions' part from the harmonic modes at Γ. One soft mode can dominate that part in a cell.", "known_error": "These weren't themselves checked against measurements. In 356 oxide cells both constants were a median 2% above those of a method in VASP, whose static constant erred by about 25% against measured oxides. That one was 1.6 to 1.8 times too high for five of nine films with much La or Zr, and only 0.4 to 0.6 of the four highest measured constants, those of Nb₂O₅, SrTa₂O₆, LaLuO₃ and a bismuth borate.", "electronic_dielectric_constant": 3.76, "static_dielectric_constant": 13.2, "mean_born_charges_e": {"O": -2.3, "Si": 3.92, "Ta": 5.96}}, "run_times": ["r²SCAN+rVV10 relaxation, perturbation theory with a field and Allen–Feldman sums in our DFT code (98 atoms): 515 s on 16 vCPUs (AMD EPYC)."]}